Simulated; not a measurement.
{"material": "WTeS on MoSSe", "family": "stacked monolayers of transition-metal dichalcogenides", "design": {"first": "MoSSe", "second": "WTeS"}, "what": "The band offsets of one monolayer on another. The barrier for an electron is the second sheet's conduction edge less the first's, and for a hole the first's valence edge less the second's. Where a sheet's two faces are of different elements, the one named last faces the other sheet. A polar sheet's free structure may be given either way up. No sheet's stability was tested. Structures are Cartesian, in Å.", "method": "Each free sheet is relaxed in r²SCAN+rVV10 within its structure type, after a rough relaxation in PBEsol. Its band edges against the vacuum are HSE06's, with r²SCAN's shift by spin–orbit coupling. A slightly strained common cell, relaxed in r²SCAN+rVV10, adds the dipole that joining makes. It stands for a twisted or incommensurate stack, on which the spacing and binding depend. The sheets' mixing of states and screening of each other are left out, as are excitons, and an alloy is one ordered cell. All is in VASP, without spin polarisation.", "check_against_measurements": {"summary": "Five measured barriers for electrons, all between dichalcogenides of Mo, W or Pt, were missed by 0.07 eV on average, and the difference between two that share a sheet by 0.13 eV, against 0.29 for predicting no change. Three are differences of excitons' energies that neglect their binding, so are probably too small (Baranowski 2017, Catanzaro 2023, Zhao 2024), one is converted from a valence offset (Li 2021, with Goryca 2019's gaps), and the only one from tunnelling spectra was missed by 0.26 eV (Zhang 2025). No polar sheet, no sheet of Zr, Hf or Pd, and no gap or binding energy was checked.", "properties": {"barrier for electrons": {"bar": "missed, with only five measured junctions and four independent changes, where it asks for six of each (their error in a change was 0.13 eV, against 0.29 for predicting none)", "least_change_taken_as_resolved": "0.3 eV"}}, "failed": {"barrier for holes": "an error in a change of 1.12 eV, against a bar of 0.35 and 1.07 for predicting no change, mostly through three doubtful measurements among nine"}}, "first": {"name": "MoSSe", "formula": "MoSeS", "structure_type": "trigonal prisms, like MoS₂", "edges_against_the_facing_vacuum_eV": {"r2SCAN": {"valence": -5.475, "conduction": -3.816}, "HSE06": {"valence": -5.696, "conduction": -3.662}, "HSE06_with_spin_orbit_shift": {"valence": -5.606, "conduction": -3.668}}, "edges_in_this_cell's_zone": ["K", "K"], "gap_eV": 1.938, "least_direct_gap_eV": 1.938, "vacuum_rise_from_far_to_facing_side_eV": -0.748, "before_relaxing": {"symbols": ["S", "Mo", "Se"], "cell": [[3.1571, 0.0, 0.0], [-1.57855, 2.734129, 0.0], [0.0, 0.0, 17.374148]], "positions": [[-0.0, 1.822753, 7.0], [0.0, 0.0, 8.576602], [-0.0, 1.822753, 10.374148]]}, "relaxed": {"symbols": ["S", "Mo", "Se"], "cell": [[3.239897, 0.0, 0.0], [-1.619949, 2.805833, 0.0], [0.0, 0.0, 17.215508]], "positions": [[-0.0, 1.870555, 7.0], [-0.0, 0.0, 8.522285], [-0.0, 1.870555, 10.215508]]}}, "second": {"name": "WTeS", "formula": "WTeS", "structure_type": "trigonal prisms, like MoS₂", "edges_against_the_facing_vacuum_eV": {"r2SCAN": {"valence": -5.868, "conduction": -4.512}, "HSE06": {"valence": -6.12, "conduction": -4.383}, "HSE06_with_spin_orbit_shift": {"valence": -6.078, "conduction": -4.428}}, "edges_in_this_cell's_zone": ["0.06 Å⁻¹ from Γ", "K"], "gap_eV": 1.649, "least_direct_gap_eV": 1.746, "vacuum_rise_from_far_to_facing_side_eV": 1.481, "before_relaxing": {"symbols": ["S", "W", "Te"], "cell": [[3.1702, 0.0, 0.0], [-1.5851, 2.745474, 0.0], [0.0, 0.0, 17.635568]], "positions": [[0.0, 1.830316, 7.0], [0.0, 0.0, 8.583144], [0.0, 1.830316, 10.635568]]}, "relaxed": {"symbols": ["S", "W", "Te"], "cell": [[3.349885, 0.0, 0.0], [-1.674943, 2.901086, 0.0], [0.0, 0.0, 17.371237]], "positions": [[-0.0, 1.934057, 7.0], [-0.0, 0.0, 8.476005], [-0.0, 1.934057, 10.371237]]}}, "alignment": "type II, with electrons in WTeS and holes in MoSSe, 1.23 eV apart", "barriers_from_first_into_second_eV": {"electron": -0.712, "hole": 0.424}, "stack": {"principal_strains": [[0.0171, 0.0171], [-0.0163, -0.0163]], "spacing_A": 3.444, "rigid_binding_meV_per_A2": 17.75, "rise_of_second_sheet_by_the_dipole_eV": 0.048, "before_relaxing": {"symbols": ["S", "Mo", "Se", "S", "Mo", "Se", "S", "Mo", "Se", "S", "Mo", "Se", "S", "Mo", "Se", "S", "Mo", "Se", "S", "Mo", "Se", "S", "W", "Te", "S", "W", "Te", "S", "W", "Te", "S", "W", "Te", "S", "W", "Te", "S", "W", "Te", "S", "W", "Te"], "cell": [[8.718676, 0.0, 0.0], [-4.359337, 7.550596, 0.0], [0.0, 0.0, 23.925745]], "positions": [[3.736576, 0.719105, 7.0], [5.604863, 1.078657, 8.522285], [3.736576, 0.719105, 10.215508], [3.113814, 3.955075, 7.0], [4.982101, 4.314626, 8.522285], [3.113814, 3.955075, 10.215508], [0.622763, 1.797761, 7.0], [2.491051, 2.157313, 8.522285], [0.622763, 1.797761, 10.215508], [2.491052, 7.191044, 7.0], [0.0, 0.0, 8.522285], [2.491052, 7.191044, 10.215508], [1e-06, 5.033731, 7.0], [1.868289, 5.393283, 8.522285], [1e-06, 5.033731, 10.215508], [6.227626, 2.876418, 7.0], [-0.622762, 3.23597, 8.522285], [6.227626, 2.876418, 10.215508], [-3.113812, 6.112388, 7.0], [-1.245524, 6.471939, 8.522285], [-3.113812, 6.112388, 10.215508], [5.292101, 0.889105, 13.554508], [6.537626, 2.327313, 15.030513], [5.292101, 0.889105, 16.925745], [2.801051, 3.046418, 13.554508], [4.046576, 4.484626, 15.030513], [2.801051, 3.046418, 16.925745], [-2.181049, 7.361044, 13.554508], [3.423813, 1.248657, 15.030513], [-2.181049, 7.361044, 16.925745], [0.310001, 5.203731, 13.554508], [1.555526, 6.641939, 15.030513], [0.310001, 5.203731, 16.925745], [-0.312762, 1.967761, 13.554508], [0.932763, 3.40597, 15.030513], [-0.312762, 1.967761, 16.925745], [3.423814, 6.282388, 13.554508], [0.31, 0.17, 15.030513], [3.423814, 6.282388, 16.925745], [5.914864, 4.125075, 13.554508], [-1.558287, 5.563283, 15.030513], [5.914864, 4.125075, 16.925745]]}, "relaxed": {"symbols": ["S", "Mo", "Se", "S", "Mo", "Se", "S", "Mo", "Se", "S", "Mo", "Se", "S", "Mo", "Se", "S", "Mo", "Se", "S", "Mo", "Se", "S", "W", "Te", "S", "W", "Te", "S", "W", "Te", "S", "W", "Te", "S", "W", "Te", "S", "W", "Te", "S", "W", "Te"], "cell": [[8.718676, 0.0, 0.0], [-4.359337, 7.550596, 0.0], [0.0, 0.0, 24.039727]], "positions": [[3.736156, 0.718902, 7.000243], [5.604423, 1.078406, 8.505067], [3.73642, 0.719798, 10.183762], [3.113802, 3.955579, 7.000012], [4.982822, 4.314763, 8.505692], [3.115157, 3.958352, 10.179849], [0.622947, 1.797894, 7.0], [2.4917, 2.15784, 8.505196], [0.62701, 1.797808, 10.179649], [2.490838, 7.190928, 7.000161], [-5e-06, -0.000353, 8.506491], [2.488229, 7.193414, 10.182483], [-9.6e-05, 5.033737, 7.000096], [1.868294, 5.393851, 8.505245], [-0.002609, 5.032307, 10.174507], [6.228, 2.876367, 7.000175], [-0.622854, 3.234915, 8.505001], [6.228121, 2.873109, 10.182731], [-3.113725, 6.112221, 7.000194], [-1.246468, 6.472464, 8.505757], [-3.114409, 6.110852, 10.18364], [5.294176, 0.889282, 13.621713], [6.536636, 2.327639, 15.120867], [5.292095, 0.888959, 17.039002], [2.79977, 3.04323, 13.626223], [4.046093, 4.484201, 15.119861], [2.800954, 3.046575, 17.039243], [-2.179677, 7.362003, 13.622335], [3.424799, 1.248222, 15.119873], [-2.181096, 7.361155, 17.038511], [0.312195, 5.205183, 13.633188], [1.556465, 6.643074, 15.121169], [0.309901, 5.203578, 17.039727], [-0.317194, 1.968715, 13.626612], [0.933248, 3.405164, 15.120944], [-0.31249, 1.967732, 17.039083], [3.425073, 6.27997, 13.623945], [0.31014, 0.169544, 15.118571], [3.423702, 6.282325, 17.0389], [5.913459, 4.127024, 13.623314], [-1.558831, 5.563805, 15.120047], [5.914945, 4.125131, 17.038847]]}}, "run_times": ["r²SCAN+rVV10 relaxation of a free sheet in VASP, on 10×10 k-points, 2 runs (3 atoms): 247 to 259 s each on 16 vCPUs (AMD EPYC, Intel Xeon).", "r²SCAN and HSE06 bands of a free sheet in VASP, on 18×18 k-points, 2 runs (3 atoms): 279 to 421 s each on 16 vCPUs (AMD EPYC, Intel Xeon).", "r²SCAN bands of a free sheet with spin–orbit coupling in VASP, on 36×36 k-points, 2 runs (3 atoms): 406 to 435 s each on 16 vCPUs (Intel Xeon).", "r²SCAN+rVV10 search for the stack's spacing in VASP, on 3×3 k-points (42 atoms): 1,196 s on 16 vCPUs (AMD EPYC).", "r²SCAN+rVV10 relaxation of the stack in VASP, on 3×3 k-points (42 atoms): 2,050 s on 16 vCPUs (Intel Xeon).", "r²SCAN+rVV10 energy and dipole of the stack in VASP, on 3×3 k-points (42 atoms): 754 s on 16 vCPUs (Intel Xeon).", "r²SCAN+rVV10 energy and dipole of the stack's lower sheet in VASP, on 3×3 k-points (21 atoms): 401 s on 16 vCPUs (AMD EPYC).", "r²SCAN+rVV10 energy and dipole of the stack's upper sheet in VASP, on 3×3 k-points (21 atoms): 363 s on 16 vCPUs (AMD EPYC)."]}